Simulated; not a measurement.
{"formula": "Zr9Mo4Co", "space_group": "P6_3/mmc", "property": "Bader charges", "method": {"name": "r²SCAN, with Bader's analysis of the density", "program": "our DFT code", "known_error": "In our tests on over 100 crystals, our DFT code's and VASP's mean charges of an element differed by 0.01 e in the median, and by about 0.3 e at most, in perchlorates, where our DFT code's match a calculation with all the electrons."}, "notes": ["Sites are numbered by element in the order of the structure's list, and are given only where an element's atoms differ by 0.05 e or more.", "A Bader charge is not an oxidation state: in a salt it's usually smaller, and in an alloy it also counts how the atoms share the space.", "Our own script averages the atoms' charges, and gives any maximum of the density on a bond between two like atoms of a non-metal or metalloid to those atoms.", "Electrons between the atoms, as in an electride, count as an atom's unless the density has a maximum there.", "The remaining notes are on the crystal's structure and ground state.", "r²SCAN puts the magnetic metals Cr, Fe and Co too low in energy beside many of their compounds, so one that has been made can seem unstable, most of all where that element is among its competing phases."], "values": {"mean_charges_e": {"Zr": 0.82, "Mo": -1.28, "Co": -2.26}, "charges_of_unlike_sites_e": {"Zr1": 0.56, "Zr2": 0.95, "Mo1": -0.65, "Mo2": -1.49}, "mean_basin_volumes_Å3": {"Zr": 18.6, "Mo": 22.8, "Co": 22.5}}, "structure": {"cell": {"a": 8.804, "c": 8.382}, "sites": [["Zr", "6h", 0.5425, 0.085, 0.25], ["Zr", "12k", 0.2012, 0.4024, 0.0589], ["Mo", "2a", 0, 0, 0], ["Mo", "6h", 0.8902, 0.7804, 0.25], ["Co", "2c", "1/3", "2/3", 0.25]], "relaxed_in": "r²SCAN", "starting_structure": "a calculated one from the Materials Project"}, "ground_state": {"method": "r²SCAN", "program": "our DFT code", "energy_above_hull_meV_per_atom": 6, "magnetic_order": "none"}, "run_times": {"this_property": ["Our DFT code, r²SCAN single point with Bader charges (28 atoms, 6×6×6 k-mesh): 55 s on 16 vCPUs (AMD EPYC)."]}}